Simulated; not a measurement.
{"formula": "Cs3Ca2USe6", "space_group": "C2/m", "property": "Bader charges", "method": {"name": "r²SCAN+rVV10, with Bader's analysis of the density", "program": "our DFT code", "known_error": "In our tests on over 100 crystals, our DFT code's and VASP's mean charges of an element differed by 0.01 e in the median, and by about 0.3 e at most, in perchlorates, where our DFT code's match a calculation with all the electrons."}, "notes": ["A Bader charge is not an oxidation state: in a salt it's usually smaller, and in an alloy it also counts how the atoms share the space.", "Our own script averages the atoms' charges, and gives any maximum of the density on a bond between two like atoms of a non-metal or metalloid to those atoms.", "The values leave out spin–orbit coupling.", "The remaining notes are on the crystal's structure and ground state.", "A partly filled 5f shell has several states in r²SCAN, and a calculation can end in one that is up to 0.1 eV per atom above the lowest, with another gap and another ranking of the magnetic orders.", "The ground state's moments on uranium are the spins alone, without the orbital moments that spin–orbit coupling brings. The real moments on uranium, and their order, may be quite different, or they may vanish.", "r²SCAN puts the filled 5f levels of uranium too high and the empty ones too low, so the real gap may be much wider than r²SCAN's.", "With spin–orbit coupling a gap in r²SCAN+rVV10 is usually too narrow, so it needn't be nearer the real one than the gap without.", "r²SCAN+rVV10 can choose the wrong magnetic order, or give one to a crystal that really has none."], "caution": "The crystal's structure or ground state is in some doubt; see the notes after the results.", "values": {"mean_charges_e": {"Cs": 0.77, "Ca": 1.5, "U": 2.05, "Se": -1.23}, "mean_basin_volumes_Å3": {"Cs": 37.4, "Ca": 14.3, "U": 19.8, "Se": 38.5}}, "structure": {"cell": {"a": 7.398, "b": 12.795, "c": 8.629, "beta": 106.45}, "sites": [["Cs", "2a", 0, 0, 0], ["Cs", "4g", 0, 0.325, 0], ["Ca", "4h", 0, 0.1659, 0.5], ["U", "2d", 0, 0.5, 0.5], ["Se", "4i", 0.2518, 0, 0.69], ["Se", "8j", 0.2181, 0.3438, 0.6856]], "relaxed_in": "r²SCAN+rVV10", "starting_structure": "a calculated one from the Alexandria database"}, "ground_state": {"method": "r²SCAN+rVV10", "program": "our DFT code", "energy_above_hull_meV_per_atom": 0, "magnetic_order": "antiferromagnetic"}, "notes_on_the_results": {"notes": ["The remaining notes are on the crystal's structure and ground state.", "The spins lie 7.4 Å or more apart and hardly couple, so they would be paramagnetic at all but the lowest temperatures.", "The ground state's band edges weren't searched for again with spin–orbit coupling, so its gap with that may be too wide."]}, "run_times": {"this_property": ["Our DFT code, r²SCAN+rVV10 single point with Bader charges (24 atoms, 48 k-points, spin-polarised): 80 s on 16 vCPUs (AMD EPYC)."]}}